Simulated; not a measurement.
{"formula": "Ta3P6TeO24", "space_group": "R3", "property": "electric field gradients and quadrupole couplings", "method": {"name": "r²SCAN", "program": "dft", "known_error": "In our tests on 74 crystals, none a known magnet or with a U, 83 quadrupole couplings lay typically 10% from the measured ones, but small ones can be far off, and in four salts with nearly degenerate d orbitals Fe's Mössbauer splittings were mostly 1.6 to 3 times too large."}, "notes": ["The gradients are for atoms at rest. Vzz is the tensor's principal value of largest size. A coupling is the size of eQVzz/h, for the isotope's tabulated quadrupole moment Q (Stone, IAEA, INDC(NDS)-0833, 2021). A site's number counts its element's sites in the structure's order.", "Spin–orbit coupling is left out, which can move the gradients at and beside Ta and Te. In our tests it moved some heavy elements' by next to nothing, and Bi's in Bi₂Se₃ by over half.", "The gradients are those of the magnetic state, whose order, uneven filling of the orbitals or slight distortion can give a site a gradient or an asymmetry that the structure's symmetry forbids. Where it makes a site's atoms differ, the largest is given. An NQR line leaves out the hyperfine field of that order, which would split it.", "The remaining notes are on the crystal's structure and ground state.", "The magnetic orders were compared without spin–orbit coupling, which is strong on Ta, and can change which is lowest.", "r²SCAN can choose the wrong magnetic order, or give one to a crystal that really has none."], "caution": "Some of these results are doubtful; see the notes after them.", "structure": {"cell": {"a": 8.737, "c": 22.33}, "sites": [["Ta", "3a", 0, 0, 0], ["Ta", "3a", 0, 0, 0.2149], ["Ta", "3a", 0, 0, 0.4973], ["P", "9b", -0.0028, 0.7161, 0.6065], ["P", "9b", 0.0158, 0.2831, 0.1053], ["Te", "3a", 0, 0, 0.7129], ["O", "9b", 0.0199, 0.1893, 0.163], ["O", "9b", 0.0134, 0.8234, 0.5499], ["O", "9b", 0.0723, 0.2157, 0.0514], ["O", "9b", 0.0759, 0.2419, 0.7649], ["O", "9b", 0.1459, 0.6701, 0.9298], ["O", "9b", 0.156, 0.4799, 0.114], ["O", "9b", 0.1863, 0.7382, 0.3249], ["O", "9b", 0.1747, 0.7301, 0.6192]], "relaxed_in": "r²SCAN", "starting_structure": "a guess, made by putting other elements into another crystal's structure, and relaxing or resizing it with learned potentials"}, "values": {"sites": {"Ta1": {"Vzz_1e21_V_per_m2": -18.9, "asymmetry": 0.0, "isotope": "181Ta", "quadrupole_coupling_size_MHz": 1448, "highest_NQR_line_MHz": 310}, "Ta2": {"Vzz_1e21_V_per_m2": 0.53, "asymmetry": 0.0, "isotope": "181Ta", "quadrupole_coupling_size_MHz": 40.3, "highest_NQR_line_MHz": 8.63}, "Ta3": {"Vzz_1e21_V_per_m2": -0.38, "asymmetry": 0.0, "isotope": "181Ta", "quadrupole_coupling_size_MHz": 29.0, "highest_NQR_line_MHz": 6.21}, "P1": {"Vzz_1e21_V_per_m2": -1.18, "asymmetry": 0.98}, "P2": {"Vzz_1e21_V_per_m2": -2.1, "asymmetry": 0.92}, "Te": {"Vzz_1e21_V_per_m2": -6.72, "asymmetry": 0.0}, "O1": {"Vzz_1e21_V_per_m2": 9.9, "asymmetry": 0.1, "Vzz_axis": "towards a neighbouring P", "isotope": "17O", "quadrupole_coupling_size_MHz": 6.13, "highest_NQR_line_MHz": 1.83}, "O2": {"Vzz_1e21_V_per_m2": 10.2, "asymmetry": 0.07, "Vzz_axis": "towards a neighbouring P", "isotope": "17O", "quadrupole_coupling_size_MHz": 6.3, "highest_NQR_line_MHz": 1.89}, "O3": {"Vzz_1e21_V_per_m2": 9.72, "asymmetry": 0.08, "Vzz_axis": "towards a neighbouring P", "isotope": "17O", "quadrupole_coupling_size_MHz": 6.02, "highest_NQR_line_MHz": 1.8}, "O4": {"Vzz_1e21_V_per_m2": 10.3, "asymmetry": 0.23, "Vzz_axis": "towards a neighbouring P", "isotope": "17O", "quadrupole_coupling_size_MHz": 6.35, "highest_NQR_line_MHz": 1.89}, "O5": {"Vzz_1e21_V_per_m2": 9.9, "asymmetry": 0.01, "Vzz_axis": "towards a neighbouring P", "isotope": "17O", "quadrupole_coupling_size_MHz": 6.13, "highest_NQR_line_MHz": 1.84}, "O6": {"Vzz_1e21_V_per_m2": 9.62, "asymmetry": 0.05, "Vzz_axis": "towards a neighbouring P", "isotope": "17O", "quadrupole_coupling_size_MHz": 5.95, "highest_NQR_line_MHz": 1.79}, "O7": {"Vzz_1e21_V_per_m2": 11.9, "asymmetry": 0.28, "Vzz_axis": "at 15° to its shortest bond (to P)", "isotope": "17O", "quadrupole_coupling_size_MHz": 7.39, "highest_NQR_line_MHz": 2.18}, "O8": {"Vzz_1e21_V_per_m2": 10.1, "asymmetry": 0.08, "Vzz_axis": "towards a neighbouring P", "isotope": "17O", "quadrupole_coupling_size_MHz": 6.27, "highest_NQR_line_MHz": 1.88}}}, "ground_state": {"method": "r²SCAN", "program": "dft", "energy_above_hull_meV_per_atom": 23, "magnetic_order": "ferromagnetic"}, "notes_on_the_results": {"notes": ["By Löwdin's projections, O2's p orbital along the axis of Vzz holds 1.54 electrons, and the two across it 1.77 each on average; O4's p orbital along the axis of Vzz holds 1.52 electrons, and the two across it 1.79 each on average; O7's p orbital along the axis of Vzz holds 1.50 electrons, and the two across it 1.80 each on average. These counts move charge from anions to cations, so they compare only between sites with like neighbours, and to about 0.03 electron. In our tests such counts followed large changes of a gradient, but not always those of about 10%.", "Where the asymmetry is near 1, Vzz's sign and axis say little.", "The remaining notes are on the crystal's structure and ground state.", "Without a U, the gap in r²SCAN of a compound with moments on an open d shell can be several times too narrow."]}, "run_times": {"this_property": ["r²SCAN single point with electric field gradients (34 atoms, 98 k-points, spin-polarised): 48 s on 16 vCPUs (AMD EPYC).", "r²SCAN single point (34 atoms, 98 k-points, spin-polarised): 61 s on 16 vCPUs (AMD EPYC).", "Together these used 29 vCPU-minutes."]}}